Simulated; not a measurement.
{"formula": "LaBiScO2", "space_group": "Cmcm", "property": "optical response and colour of a metal", "method": {"name": "r²SCAN", "program": "dft", "known_error": "In our tests on 21 metals, its reflectance near 633 nm missed the measured one by 4 percentage points in the median, but by 19 to 28 in copper, TiN and AuAl₂, and in an earlier test by 38 in VN."}, "notes": ["The spectrum is that of independent particles, without local fields or spin–orbit coupling. The free electrons' damping isn't calculated, but taken as 0.1 eV. The transitions between bands are smeared by 0.1 eV, and their lifetimes, which would smooth peaks and dips, are left out.", "A reflectance is a flat surface's at normal incidence, and the colour is that of its mirror reflection in daylight. They and ε are means over polarisations. The film is free-standing and has that mean ε, and the sunlight is AM1.5G. The sphere is far smaller than the wavelength, and a value for a range is a mean over photon energy. The dip is the lowest clear local minimum from 390 to 750 nm, and its place is only rough.", "r²SCAN misplaces the f levels of La, so the transitions from or to them are unreliable.", "The lowest plasmon is taken as the first energy at which ε₁ rises through zero with an ε₂ under 2, or under 5 if that zero is sharp. The strongest peak of energy loss can lie far higher."], "structure": {"cell": {"a": 5.533, "b": 13.656, "c": 5.449}, "sites": [["La", "4c", 0, 0.0949, 0.25], ["Bi", "4c", 0, 0.75, 0.25], ["Sc", "4c", 0, 0.4361, 0.25], ["O", "8e", 0.266, 0, 0]], "relaxed_in": "r²SCAN", "starting_structure": "a calculated one from the Alexandria database"}, "values": {"unscreened_plasma_energy_of_free_electrons_eV": 4.49, "least_unscreened_plasma_energy_over_polarisations_eV": 0.27, "polarisation_of_plasmon_and_onset": "along c", "lowest_plasmon_eV": 1.95, "interband_onset_eV": null, "width_of_clear_window_above_plasmon_eV": 0.0, "reflectance_percent": {"450 nm": 27, "550 nm": 19, "633 nm": 24, "650 nm": 28}, "permittivity_at_633_nm": {"ε1": 3.6, "ε2": 1.7}, "dip_in_reflectance": {"wavelength_nm": 570, "reflectance_percent": 18}, "interband_ε2": {"0.5 eV": 3.8, "0.75 eV": 0.89, "1 eV": 0.36, "1.25 eV": 0.33, "1.5 eV": 0.67, "2 eV": 1.5, "3 eV": 7.1, "5 eV": 4.7}, "colour_CIELAB": {"L*": 52, "a*": 9, "b*": -11, "C*": 14}, "sunlight_absorbed_by_an_opaque_piece_percent": 53, "daylight_through_a_10_nm_film_percent": 75, "width_of_hyperbolic_range_eV": 1.49, "absorption_of_a_small_sphere_in_water_um2_per_um3": {"400 to 700 nm": 13, "700 to 1350 nm": 18}, "mean_interband_ε2_from_800_to_2500_nm": 0.81}, "ground_state": {"method": "r²SCAN", "program": "dft", "energy_above_hull_meV_per_atom": 103, "magnetic_order": "none"}, "notes_on_the_results": {"notes": ["The free electrons' plasma energy is 4.49 eV (5.5 along a, 0.3 along b and 5.5 along c). The plasmon is given for light polarised along c, where the crystal conducts best. With the transitions between bands, the lowest plasmon lies at 1.95 eV, where that polarisation's ε₁ rises through zero and ε₂, with the free electrons' part, is 2.0. By axis, the lowest plasmons are: none under 8 eV (a zero at 1.98 eV is too damped) along a, none under 8 eV (a zero at 3.95 eV is too damped) along b and 1.95 eV along c.", "Up to 8 eV, the mean ε₂ of the transitions between bands has local peaks of 12 at 3.4 eV and 5.4 at 6.0 eV. For light polarised along c, the ε₂ of the transitions between bands is already over 1 at 0.3 eV, the lowest energy that is looked at, so no onset is given. But it falls under 1 higher up. Counting only energies below 5 eV, it stays there longest from 0.57 eV, and that stretch ends at 1.65 eV. It is over 1 at the plasmon, so no clear window, in which it would stay under 1, opens there.", "At 633 nm, by axis, ε is −0.20 + 2.2i along a, 11 + 0.94i along b and 0.03 + 2.0i along c. Depending on the polarisation, it reflects 23% along a, 29% along b and 20% along c, a contrast of 10 points by the unrounded values.", "Between 0.5 and 5 eV, a small sphere of it in water absorbs with its most prominent peak at 1.67 eV, where its cross-section for each volume is 69 μm² per μm³ and ε is −3.3 + 1.7i for the polarisation that absorbs most. The sphere's plasmon needs ε₁ near −3.5 and a small ε₂.", "From 0.3 eV, the lowest energy that is looked at, to 1.79 eV the crystal is hyperbolic: ε₁ is negative for one polarisation and positive for another, and in both larger in size than ε₂. The loss matters least at 1.07 eV, where ε is −21 + 3.1i along a, 8.9 + 0.07i along b and −20 + 2.7i along c. Its upper end is set by the negative ε₁, and just beyond it ε is −1.8 + 1.9i along a."]}, "run_times": {"this_property": ["r²SCAN single point with independent-particle optics (10 atoms, 288 k-points, 144 bands, k·p interpolation between the k-points): 2.9 min on 4 vCPUs (Intel Xeon)."]}}